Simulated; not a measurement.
{"formula": "AgAl3As2Te2", "space_group": "P-4m2", "property": "relaxed structure and formation energy", "method": {"name": "r²SCAN+rVV10", "program": "dft", "known_error": "On compounds with a large volume per atom in our tests, it missed measured formation enthalpies by 0.06 eV per atom and volumes by 1.7% on average. Its competing phases and elements may have used one too. Put on one zero, their energies agreed within 0.13 meV per atom in nine of ten, but about one magnetic run in fifty ended in another state."}, "notes": ["A learned potential took the relaxation's first steps, and DFT finished it. No distortion of lower symmetry was looked for, except any that an order of spins or orbitals brings, so the crystal may be unstable against one.", "The values with spin–orbit coupling rest on a further run, with no atom moved. All the others leave it out.", "The hull is built from a list of measured and predicted phases of these elements, in the same method. Most of those were relaxed by a learned potential and then loosely by DFT, which in a few left the potential's cell as it was.", "In our tests the cohesive energies of 22 transition metals missed by 0.4 eV per atom on average, and a compound carries its elements' errors in proportion.", "A label such as Al1 counts that element's sites, in the structure's order.", "The formation energy is relative to fcc Ag, fcc Al, grey As and trigonal Te.", "Our list of phases has no other structure of this formula, so none was compared.", "r²SCAN+rVV10 puts Cu's and Ag's filled d levels too high, so such a compound's gap is typically 0.6 to 1.1 eV too narrow, and can close."], "values": {"formation_energy_eV_per_atom": -0.471, "energy_above_hull_meV_per_atom": 32, "cohesive_energy_eV_per_atom": 3.66, "band_gap_eV": 1.12, "gap_is_direct": false, "least_direct_gap_eV": 1.25, "density_g_per_cm3": 4.69, "volume_Å3_per_atom": 26.28, "magnetic_order": "none", "formation_energy_with_spin_orbit_eV_per_atom": -0.466, "band_gap_with_spin_orbit_eV": 1.09, "least_direct_gap_with_spin_orbit_eV": 1.12, "dimensions_of_bonding": 3, "is_polar": false, "nearest_neighbours_Å": {"Al–As": 2.48, "Al–Te": 2.61, "Ag–Te": 2.76}, "neighbours": {"Ag": "4 Te at 2.76 Å [AgTe₄ tetrahedron, angles 97 to 116°]", "Al1": "4 As at 2.48 Å [AlAs₄ tetrahedron]", "Al2": "2 As at 2.48 Å and 2 Te at 2.61 Å [AlAs₂Te₂ tetrahedron, angles 104 to 113°]", "As": "4 Al at 2.48 Å", "Te": "2 Al at 2.61 Å and 2 Ag at 2.76 Å"}, "lowest_mixture_of_other_formulas": [{"formula": "AlAs", "space_group": "F-43m", "share_of_atoms": 0.5, "formation_energy_eV_per_atom": -0.608, "structure_is_from": "the Materials Project"}, {"formula": "AgAlTe2", "space_group": "I-42d", "share_of_atoms": 0.5, "formation_energy_eV_per_atom": -0.398, "structure_is_from": "the Materials Project"}], "energy_above_that_mixture_meV_per_atom": 32}, "structure": {"cell": {"a": 4.123, "c": 12.369}, "sites": [["Ag", "1a", 0, 0, 0], ["Al", "1d", 0, 0, 0.5], ["Al", "2f", 0.5, 0.5, 0.2775], ["As", "2g", 0, 0.5, 0.3886], ["Te", "2g", 0, 0.5, 0.8522]], "relaxed_in": "r²SCAN+rVV10", "before_relaxation": {"source": "a calculated one, made by putting other elements into a structure from the Materials Project or the Crystallography Open Database and relaxing it with the learned potential PET-OMat", "space_group": "P-4m2", "cell": {"a": 4.175, "c": 12.518}, "sites": [["Ag", "1a", 0, 0, 0], ["Al", "1d", 0, 0, 0.5], ["Al", "2f", 0.5, 0.5, 0.2774], ["As", "2g", 0, 0.5, 0.3884], ["Te", "2g", 0, 0.5, 0.8523]]}}, "notes_on_the_results": {"notes": ["Through its 4 Te, Ag shares corners with 4 Ag (Ag–Te–Ag 97°) and 8 Al. Through its 4 As, Al1 shares corners with 12 Al (Al–As–Al 108 to 113°). Through its 2 As and 2 Te, Al2 shares corners with 4 Ag and 8 Al (Al–As/Te–Al 104 to 113°).", "No moments survive from a start with parallel spins.", "The band gap is indirect, from X to Z. The least direct gap lies at Γ."]}, "run_times": {"relaxation_and_ground_state": ["r²SCAN+rVV10 single point, 3 runs (8 atoms): from 4 s (32 k-points) to 15 s (243 k-points) on 4 vCPUs, summing to 29 s.", "r²SCAN+rVV10 relaxation (8 atoms, 50 k-points, 5 steps): 4 s on one H100 GPU.", "r²SCAN+rVV10 single point with band energies, 2 runs (8 atoms, 50 k-points): 7 s (bands at 10 k-points) and 15 s (bands at 42 k-points) on 4 vCPUs (Intel Xeon 6975P-C).", "r²SCAN+rVV10+SOC single point with band energies (8 atoms, 32 k-points, bands at 8 k-points): 6 s on 16 vCPUs (AMD EPYC).", "Together these used 5.0 vCPU-minutes and 4 s of an H100."]}}